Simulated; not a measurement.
{"formula": "Y2Fe5Ni3B2", "space_group": "P6mm", "property": "plasma frequency and Fermi velocity", "method": {"name": "r²SCAN", "program": "The DFT code and BoltzTraP2 26.3.1", "known_error": "In our tests on 28 metals, its plasma frequencies missed the measured ones by 13% in the median and were mostly too high, most of all in the magnets Fe and FeSn, at 1.7 and 2.6 times the measured."}, "notes": ["BoltzTraP2 interpolated the bands from 1016 irreducible k-points. The sums over the Fermi surface are at 300 K, without spin–orbit coupling. The plasma frequency is Drude's, unscreened. All electrons are taken to have one mean free path λ, which isn't calculated. Correlations that make electrons heavier are left out.", "These are the figures of the magnetic order that is given, and can change much with that order.", "The remaining notes are on the crystal's structure and ground state.", "r²SCAN puts the magnetic metals Cr, Fe and Co too low in energy beside many of their compounds, so one that has been made can seem unstable, most of all where that element is among its competing phases.", "r²SCAN can give a metal moments that are too large, or that the real one lacks, and can choose the wrong order."], "values": {"plasma_frequency_eV": 2.02, "rms_fermi_velocity_1e5_m_per_s": 2.25, "resistivity_times_mean_free_path_1e-16_ohm_m2": 30.5, "lowest_plasma_frequency_eV": 1.04, "highest_plasma_frequency_eV": 2.36, "resistivity_times_mean_free_path_along_best_axis_1e-16_ohm_m2": 23.7, "resistivity_times_mean_free_path_along_worst_axis_1e-16_ohm_m2": 72.0}, "structure": {"cell": {"a": 5.084, "c": 6.912}, "sites": [["Y", "1a", 0, 0, 0], ["Y", "1a", 0, 0, 0.4998], ["Fe", "2b", "1/3", "2/3", 0.0183], ["Fe", "3c", 0.5, 0, 0.7275], ["Ni", "3c", 0.5, 0, 0.3056], ["B", "2b", "1/3", "2/3", 0.5125]], "relaxed_in": "r²SCAN", "starting_structure": "a calculated one, made by putting other elements into a structure from the Materials Project or the Crystallography Open Database and relaxing it with the learned potential PET-OMat"}, "ground_state": {"method": "r²SCAN", "program": "dft", "energy_above_hull_meV_per_atom": 21, "magnetic_order": "antiferromagnetic"}, "notes_on_the_results": {"notes": ["The plasma frequency is 2.36 eV in the ab plane and 1.04 along c, with a root mean square of 2.02. On their own k-mesh, these sums have 0.40 states per eV and atom at the Fermi level.", "The resistivity times λ is 23.7 × 10⁻¹⁶ Ω m² in the ab plane and 72.0 along c, with a harmonic mean of 30.5."]}, "run_times": {"this_property": ["r²SCAN single point with band energies, 17 runs (24 atoms, 400 k-points, spin-polarised): from 40 s (bands at 36 k-points) to 3.0 min (bands at 254 k-points) on 16 vCPUs, summing to 35 min.", "BoltzTraP2, band interpolation and Boltzmann transport, 5 runs (24 atoms, 14 bands): from 3 s (148 irreducible k-points) to 16 s (1,016 irreducible k-points) on 4 vCPUs, summing to 37 s.", "Together these used 9.4 vCPU-hours."]}}